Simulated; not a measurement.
{"formula": "RuTa2O7F", "space_group": "Cmmm", "property": "Mössbauer parameters", "of": {"nucleus": "99Ru"}, "method": {"name": "r²SCAN", "program": "dft", "known_error": "In our tests its isomer shifts missed 11 measured ones by 0.06 mm/s on average, of a range of 1.9."}, "notes": ["The parameters are for atoms at rest. Velocities are for the γ ray of 89.4 keV. The coupling is eQVzz, for the excited level's tabulated quadrupole moment Q of +231 mb (Stone, IAEA, INDC(NDS)-0833, 2021).", "The hyperfine field rests on the calculated magnetic order, leaves out its orbital and dipolar parts, which can be as large, and isn't given as a value. In our tests on two oxides, with parallel spins, it was 0.9 and 2.9 times the measured one.", "The isomer shift is against Ru metal, from the density at the nucleus by a straight line that is fitted to the measured shifts of 11 sites. Four of those are complex ions, which we calculated in salts of our own choice. We haven't compared this nucleus's calculated couplings with measured ones.", "Spin–orbit coupling is left out, which can move the gradients at and beside Ta. In our tests it moved some heavy elements' by next to nothing, and Bi's in Bi₂Se₃ by over half.", "The gradients are those of the magnetic state, whose order, uneven filling of the orbitals or slight distortion can give a site a gradient or an asymmetry that the structure's symmetry forbids.", "The gradient at Ru depends on how its open d shell is filled, which spin–orbit coupling, left out here, can change. In our tests on four salts of Fe with nearly degenerate d orbitals, the splittings were mostly 1.6 to 3 times too large.", "Where the asymmetry is near 1, the signs and Vzz's axis say little.", "The remaining notes are on the crystal's structure and ground state.", "The magnetic orders were compared without spin–orbit coupling, which is strong on Ru, and can change which is lowest.", "r²SCAN can choose the wrong magnetic order, or give one to a crystal that really has none."], "caution": "The crystal's structure or ground state is in some doubt; see the notes after the results.", "values": {"sites": {"Ru": {"isomer_shift_mm_per_s": 0.06, "quadrupole_coupling_mm_per_s": 0.78, "Vzz_1e21_V_per_m2": 10.0, "asymmetry": 0.95, "Vzz_axis": "along a", "contact_hyperfine_field_T": null}}}, "structure": {"cell": {"a": 6.441, "b": 10.538, "c": 3.794}, "sites": [["Ru", "2a", 0, 0, 0], ["Ta", "4i", 0, 0.3034, 0], ["O", "2d", 0, 0, 0.5], ["O", "4j", 0, 0.3201, 0.5], ["O", "8p", 0.1873, 0.1464, 0], ["F", "2b", 0.5, 0, 0]], "relaxed_in": "r²SCAN", "starting_structure": "a calculated one, made by putting other elements into a structure from the Materials Project or the Crystallography Open Database and relaxing it with the learned potential PET-OMat"}, "ground_state": {"method": "r²SCAN", "program": "dft", "energy_above_hull_meV_per_atom": 15, "magnetic_order": "antiferromagnetic"}, "notes_on_the_results": {"notes": ["At Ru the calculation gives a contact hyperfine field of size 37.5 T.", "By Löwdin's projections, Ru's d orbitals hold 5.91 electrons, and dxy + dx²−y² − (dxz + dyz)/2 − dz² is +0.03, with z along the axis of Vzz. These counts move charge from anions to cations, so they compare only between sites with like neighbours, and to about 0.03 electron. A positive imbalance makes Vzz more positive, but uneven p orbitals, which aren't counted, often outweigh it.", "The remaining notes are on the crystal's structure and ground state.", "Without a U, the gap in r²SCAN of a compound with moments on an open d shell can be several times too narrow."]}, "run_times": {"this_property": ["r²SCAN single point with electric field gradients (22 atoms, 144 k-points, spin-polarised): 16 s on 16 vCPUs (AMD EPYC).", "r²SCAN single point (22 atoms, 144 k-points, spin-polarised): 20 s on 16 vCPUs (AMD EPYC).", "Together these used 9.6 vCPU-minutes."]}}